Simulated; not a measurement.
{"formula": "CeRu4Sb12", "space_group": "Im-3", "property": "relaxed structure and formation energy", "method": {"name": "r²SCAN", "program": "dft", "known_error": "On compounds other than oxides and halides in our tests, it missed measured formation enthalpies by 0.06 eV per atom and volumes by 1.6% on average."}, "notes": ["A learned potential took the relaxation's first steps, and DFT finished it. No distortion of lower symmetry was looked for, except any that an order of spins or orbitals brings, so the crystal may be unstable against one.", "The values with spin–orbit coupling rest on a further run, with no atom moved and the spins started along c. All the others leave it out.", "The hull is built from a list of measured and predicted phases of these elements, in the same method. Most of those were relaxed by a learned potential and then loosely by DFT, which in a few left the potential's cell as it was.", "In our tests the cohesive energies of 22 transition metals missed by 0.4 eV per atom on average, and a compound carries its elements' errors in proportion.", "The states at the Fermi level are averaged over about 0.1 eV.", "The formation energy is relative to fcc Ce, hcp Ru and rhombohedral Sb.", "Our list of phases has no other structure of this formula, so none was compared.", "r²SCAN leaves the 4f electron of trivalent Ce at the Fermi level, which can make an insulator a metal. A partly filled 4f shell has several states in r²SCAN, and a calculation can end in one that is up to 0.1 eV per atom above the lowest.", "r²SCAN can give a metal moments that are too large, or that the real one lacks, and can choose the wrong order.", "The moment on Ce is the spin alone, without the orbital moment, which opposes the spin and is usually larger."], "structure": {"cell": {"a": 9.327}, "sites": [["Ce", "2a", 0, 0, 0], ["Ru", "8c", 0.25, 0.25, 0.25], ["Sb", "24g", 0, 0.1579, 0.3409]], "relaxed_in": "r²SCAN", "before_relaxation": {"source": "a calculated one from the Materials Project", "space_group": "Im-3", "cell": {"a": 9.377}, "sites": [["Ce", "2a", 0, 0, 0], ["Ru", "8c", 0.25, 0.25, 0.25], ["Sb", "24g", 0, 0.158, 0.3383]]}}, "values": {"formation_energy_eV_per_atom": -0.395, "energy_above_hull_meV_per_atom": 0, "cohesive_energy_eV_per_atom": 3.91, "band_gap_eV": 0.0, "states_at_fermi_level_per_eV_per_atom": 0.31, "unenhanced_sommerfeld_coefficient_mJ_per_K2_per_mol_of_atoms": 0.73, "density_g_per_cm3": 8.21, "volume_Å3_per_atom": 23.87, "magnetic_order": "antiferromagnetic", "kind_of_order_is_decided_in_this_method": true, "net_moment_μB_per_formula_unit": 0.0, "formation_energy_with_spin_orbit_eV_per_atom": -0.391, "band_gap_with_spin_orbit_eV": 0.0, "states_at_fermi_level_with_spin_orbit_per_eV_per_atom": 0.33, "dimensions_of_bonding": 3, "is_polar": false, "nearest_neighbours_Å": {"Ru–Sb": 2.63, "Ce–Sb": 3.5}, "neighbours": {"Ce": "12 Sb at 3.50 Å [distorted icosahedron]", "Ru": "6 Sb at 2.63 Å [octahedron, angles 84 to 96°]", "Sb": "2 Ru at 2.63 Å (125° apart), 2 Sb at 2.95 and 2.97 Å and 1 Ce at 3.50 Å"}, "lowest_mixture_of_other_formulas": [{"formula": "RuSb2", "space_group": "Pnnm", "share_of_atoms": 0.706, "formation_energy_eV_per_atom": -0.286, "structure_is_from": "the Materials Project"}, {"formula": "Ce2Sb5", "space_group": "P2_1/m", "share_of_atoms": 0.206, "formation_energy_eV_per_atom": -0.822, "structure_is_by_analogy": true}, {"formula": "Sb", "share_of_atoms": 0.088}], "energy_above_that_mixture_meV_per_atom": -24}, "measured": ["The measured bulk modulus is 96.6 GPa, at 4.2 K, from ultrasonic elastic constants, on a single crystal (Nakanishi et al., arXiv:cond-mat/0609502, 2006).", "The measured Sommerfeld coefficient is about 80 mJ/K² per mole of formula units (quoted by Okamura et al., arXiv:1103.0811, 2011).", "The measured elastic constant C₁₁ is 155 GPa, at 4.2 K, by ultrasonic phase comparison, on a single crystal (Nakanishi et al., arXiv:cond-mat/0609502, 2006).", "Measured: Sommerfeld coefficient 4.71 mJ/(K² mol of atoms) (roughly).", "Measured: optical gap 0.05 eV (filled skutterudite, zero gap from resistivity, optical).", "Measured: optical gap 0.05 eV (charge hybridization gap, metallic conduction, low temperature, optical conductivity)."], "notes_on_the_results": {"notes": ["The relaxed crystal is itself among the listed phases, one from the Materials Project, and the Materials Project or the COD lists a sample in its space group."]}, "run_times": {"relaxation_and_ground_state": ["r²SCAN single point, 4 runs (17 atoms): from 35 s (5×5×5 k-mesh, light settings) to 4.6 min (3×3×3 k-mesh, spin-polarised) on 4 vCPUs (Intel Xeon), summing to 10 min.", "r²SCAN single point, 5 runs (spin-polarised): from 44 s (34 atoms, 54 k-points, light settings) to 6.0 min (17 atoms, 6×6×6 k-mesh) on 16 vCPUs, summing to 13 min.", "r²SCAN relaxation (17 atoms, 5×5×5 k-mesh, spin-polarised, 5 steps): 3.0 min on 16 vCPUs (Intel Xeon).", "r²SCAN single point with band energies (34 atoms, 108 k-points, bands at 32 k-points, spin-polarised): 7.5 min on 16 vCPUs (AMD EPYC).", "r²SCAN single point with density of states (34 atoms, 32 k-points, 256-point k-mesh for the density of states, spin-polarised): 50 s on 16 vCPUs (AMD EPYC).", "r²SCAN+SOC single point with density of states (34 atoms, 32 k-points, 256-point k-mesh for the density of states): 2.2 h on 16 vCPUs (Intel Xeon).", "Together these used 43 vCPU-hours."]}}